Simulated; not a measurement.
{"material": "amorphous Si₅₉B₂₃Al₁₃Zr₅ oxynitride with 58% N", "family": "silicate glasses and oxynitrides", "design": {"base": "Si", "second": "Al", "second_percent": 13, "third": "Zr", "third_percent": 5, "fourth": "B", "fourth_percent": 23, "nitrogen": 58}, "nominal_atomic_percent": {"Al": 5.39, "B": 9.54, "N": 33.94, "O": 24.58, "Si": 24.47, "Zr": 2.07}, "method": "The learned potential PET-MAD-S 1.6 cooled 6 melts of about 100 atoms (starting temperature 4000 to 4300 K) at 110 to 120 K/ps, with its pressure corrected to DFT's, to 45% of their starting temperature, and then to 300 K in a few ps. r²SCAN+rVV10 then relaxed each glass's atoms and volume at 0 K. Springs kept the hot anions from pairing. So fast a quench leaves more disorder than a real glass has, and the composition may really crystallise or unmix. VASP then calculated the cells in r²SCAN+rVV10 at one k-point, without spin. A cell counts as relaxed if no force is over 0.15 eV/Å. A learned potential proposes how the ions follow a strain or a field, and directions in which it slides are pinned. That can leave one cell's modulus a fifth too high. The moduli are Voigt's averages, an upper bound. Neighbours are counted within 1.32 times the cation's usual distance to its three nearest anions, and their means are over the cations. The mean bond length averages each kind of bond's median. The formation energy is from the elements' crystals and molecules, whose runs had their own cutoff and k-meshes, with no correction. The electrons' responses are plain r²SCAN's. The spectrum is of independent electrons on a finer mesh, with the empty bands raised by HSE06's shift. Tauc's line is fitted where α is 30,000 to 200,000 per cm, and no gap is given where it ends well below the cells' lowest transitions. The index is at 633 nm, from ε∞ in a finite field, with that spectrum's dispersion.", "check_against_measurements": {"summary": "Against measurements on dense films and bulk glasses of oxides and oxynitrides, this method's mean error, and its root-mean-square error in a change, were: density 1% low and 5% (45 cases); Young's modulus 18% low and 21% (29 cases); index 1% high and 3% (34 cases); dielectric constant κ 3% low and 37% (76 cases); Tauc gap 13% low and 23% (31 cases, and 1 with no value). Over amorphous materials of all sorts, they were 1% high and 2% for 50 bond lengths, and 1% high and 13% for 53 coordination numbers. No formation energy or thermal conductivity was compared.", "properties": {"density": {"bar": "met", "least_change_taken_as_resolved": "12%"}, "Young's modulus": {"bar": "missed, with an error in a change of 21% (23% among films), against a bar of 11% and 64% for predicting no change", "least_change_taken_as_resolved": "26%"}, "refractive index": {"bar": "missed, with an error in a change of 4.1% among films, against a bar of 3.5% and 19% for predicting no change", "least_change_taken_as_resolved": "7%"}, "dielectric constant κ": {"bar": "missed, with an error in a change of 37% (45% among films), against a bar of 15% and 90% for predicting no change", "least_change_taken_as_resolved": "57%"}, "Tauc gap": {"bar": "missed, with an error in a change of 23%, against a bar of 9% and 39% for predicting no change", "least_change_taken_as_resolved": "26%"}, "mean bond length": {"bar": "missed, with an error in a change of 2.7% among films, against a bar of 2% and 22% for predicting no change", "least_change_taken_as_resolved": "4%"}, "mean coordination number": {"bar": "missed, with an error in a change of 13% (15% among films), against a bar of 10% and 69% for predicting no change", "least_change_taken_as_resolved": "17%"}}}, "caution": "Some of these results are doubtful; see the notes after them.", "density_g_per_cm3": {"mean": 2.816, "standard_error": 0.049, "cells": 6}, "youngs_modulus_gpa": {"mean": 153.219, "standard_error": 6.499, "cells": 6}, "refractive_index": {"mean": 1.843, "standard_error": 0.018, "cells": 4}, "static_dielectric_constant": {"mean": 7.277, "standard_error": 0.38, "cells": 4}, "tauc_gap_ev": {"mean": 3.775, "standard_error": 0.089, "cells": 4}, "mean_coordination": {"mean": 3.887, "standard_error": 0.031, "cells": 6}, "mean_bond_length_angstrom": {"mean": 1.707, "standard_error": 0.005, "cells": 6}, "formation_energy_ev_per_atom": {"mean": -1.788, "standard_error": 0.006, "cells": 6}, "reuss_lower_bound_on_youngs_modulus_gpa": 145.084, "neighbours": {"Al": {"N": {"number": 2.75, "median_distance_angstrom": 1.876}, "O": {"number": 1.469, "median_distance_angstrom": 1.806}}, "B": {"N": {"number": 2.246, "median_distance_angstrom": 1.457}, "O": {"number": 0.737, "median_distance_angstrom": 1.385}}, "N": {"Al": {"number": 0.433, "median_distance_angstrom": 1.876}, "B": {"number": 0.631, "median_distance_angstrom": 1.457}, "Si": {"number": 1.842, "median_distance_angstrom": 1.726}, "Zr": {"number": 0.202, "median_distance_angstrom": 2.216}}, "O": {"Al": {"number": 0.32, "median_distance_angstrom": 1.806}, "B": {"number": 0.286, "median_distance_angstrom": 1.385}, "Si": {"number": 1.463, "median_distance_angstrom": 1.637}, "Zr": {"number": 0.197, "median_distance_angstrom": 2.166}}, "Si": {"N": {"number": 2.544, "median_distance_angstrom": 1.726}, "O": {"number": 1.463, "median_distance_angstrom": 1.637}}, "Zr": {"N": {"number": 3.417, "median_distance_angstrom": 2.216}, "O": {"number": 2.417, "median_distance_angstrom": 2.166}}}, "spectrum": {"note": "Near and below the gap it includes the defect states that so fast a quench leaves.", "photon_energy_ev": [2.8, 3.3, 3.8, 4.3, 4.8, 5.3, 5.8, 6.3, 6.8], "epsilon_2": [0.0, 0.0, 0.002, 0.077, 0.256, 0.472, 0.607, 0.799, 1.208]}, "notes_on_the_results": {"known_limit": "Over the 6 cells of amorphous Si₅₉B₂₃Al₁₃Zr₅ oxynitride with 58% N, 4 of the 57 B atoms have only two neighbours. The learned potential's fast quench often leaves such atoms, so boron's coordination here, and the properties that depend on it, needn't be a real glass's.", "remarks": ["HSE06's highest filled and lowest empty levels at Γ, which may be a defect's, lie 3.92, 4.57, 3.69, 4.01 eV apart in the cells. It puts the six levels on each side of the gap 0.99 eV further apart, on average, than r²SCAN does.", "Tauc's line is fitted to the cells' mean r²SCAN spectrum of independent electrons, raised by that much, where α is 30,000 to 200,000 cm⁻¹. α first reaches 10,000 cm⁻¹ at 4.55 eV and 100,000 cm⁻¹ at 6.00 eV.", "The cells' own indices are 1.802, 1.872, 1.873, 1.823, and those cells' mean density is 2.813 g/cm³."]}, "run_times": ["melt and quench on the learned potential PET-MAD-S 1.6 (with VASP's single points, to correct its pressure), 6 runs (99 to 101 atoms): 6,514 to 7,002 s each on 4 vCPUs (AMD EPYC).", "r²SCAN+rVV10 relaxation in VASP, 6 runs (99 to 101 atoms): 324 to 497 s each on 16 vCPUs (AMD EPYC, Intel Xeon).", "r²SCAN response to a field in VASP, 4 runs (99 to 101 atoms): 1,039 to 1,261 s each on 16 vCPUs (AMD EPYC).", "r²SCAN+rVV10 force constants in VASP, 4 runs (99 to 101 atoms): 372 to 557 s each on 16 vCPUs (AMD EPYC, Intel Xeon).", "r²SCAN+rVV10 elastic constants in VASP, 6 runs (99 to 101 atoms): 569 to 746 s each on 16 vCPUs (AMD EPYC, Intel Xeon).", "HSE06 levels in VASP, 4 runs (99 to 101 atoms): 122 to 189 s each on 16 vCPUs (AMD EPYC).", "r²SCAN optical spectrum in VASP, 4 runs (99 to 101 atoms): 496 to 558 s each on 16 vCPUs (AMD EPYC)."]}